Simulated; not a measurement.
{"formula": "Ba3Ho2P4S16", "space_group": "Pbcn", "property": "relaxed structure and ground state", "method": {"name": "PBEsol", "program": "VASP 6.6.1", "in_general": "The crystal is relaxed with density functional theory in VASP, a plane-wave PAW code, using PBEsol, a GGA functional, with spin. DFT starts from a learned potential's guess (PET-MAD or PET-OMat) where that lies near the starting structure, and from the starting structure too where the guess goes far. A few collinear magnetic orders are tried wherever a moment survives, and the relaxation keeps the starting symmetry unless such an order lowers it. All this is at 0 K, for perfectly ordered crystals, without zero-point energy, spin–orbit coupling, a Hubbard U or long-range dispersion forces. VASP gives the energies, forces and stresses, and our own optimiser moves the atoms and the cell, with the stress corrected for the finite cutoff.", "caveats": ["Holding 4f in the core can leave false steps in formation energy against La and Lu, which keep it in the valence. We haven't measured them in PBEsol. A frozen 4f shell overstates the lanthanides' contraction. In our r²SCAN tests against measured cells, insulators' volumes were typically 2% too large with Pr or Nd and 1 to 2% too small with Dy to Tm, against 0.5% too large with Y, La or Lu.", "Our PAW files hold the 4f electrons of Ho in the core, as those of a trivalent ion, so its 4f moments and levels are left out unless a method treats that shell by name."]}, "notes": ["Ho is calculated as trivalent, with its 4f electrons held in the core, so their moment and levels are left out.", "Holding 4f in the core can leave false steps in formation energy against La and Lu, which keep it in the valence. We haven't measured them in PBEsol. A frozen 4f shell overstates the lanthanides' contraction. In our r²SCAN tests against measured cells, insulators' volumes were typically 2% too large with Pr or Nd and 1 to 2% too small with Dy to Tm, against 0.5% too large with Y, La or Lu."], "values": {"volume_Å3_per_atom": 24.03, "density_g_per_cm3": 3.81, "formation_energy_eV_per_atom": -1.218, "band_gap_eV": 2.26, "least_direct_gap_eV": 2.27, "magnetic_order_without_4f_moments": "none"}, "structure": {"cell": {"a": 18.898, "b": 10.184, "c": 12.488}, "sites": [["Ba", "4c", 0, 0.1177, 0.25], ["Ba", "8d", 0.2276, 0.2125, 0.6103], ["Ho", "8d", 0.0737, 0.3724, 0.8873], ["P", "8d", 0.1029, 0.4951, 0.1396], ["P", "8d", 0.1311, 0.0608, 0.952], ["S", "8d", 0.0148, 0.3865, 0.0982], ["S", "8d", 0.0304, 0.12, 0.9145], ["S", "8d", 0.0684, 0.3173, 0.6697], ["S", "8d", 0.1471, 0.0679, 0.1157], ["S", "8d", 0.1505, 0.1202, 0.3932], ["S", "8d", 0.1528, 0.4328, 0.2722], ["S", "8d", 0.1696, 0.4946, 0.5122], ["S", "8d", 0.1931, 0.2093, 0.8866]], "relaxed_in": "PBEsol", "starting_structure": "a measured one from the Crystallography Open Database", "before_relaxation": {"space_group": "Pbcn", "cell": {"a": 19.088, "b": 10.248, "c": 12.565}, "sites": [["Ba", "4c", 0, 0.1194, 0.25], ["Ba", "8d", 0.2275, 0.2105, 0.6114], ["Ho", "8d", 0.0733, 0.372, 0.8869], ["P", "8d", 0.1023, 0.4949, 0.1396], ["P", "8d", 0.131, 0.0621, 0.9515], ["S", "8d", 0.0157, 0.3869, 0.0988], ["S", "8d", 0.0315, 0.1194, 0.9145], ["S", "8d", 0.0691, 0.3194, 0.6691], ["S", "8d", 0.1469, 0.0697, 0.113], ["S", "8d", 0.1502, 0.1173, 0.3942], ["S", "8d", 0.1522, 0.4328, 0.2698], ["S", "8d", 0.1677, 0.494, 0.5137], ["S", "8d", 0.1921, 0.2078, 0.8853]]}}, "measured": ["The calculation began from the structure of COD 4000673 (Klawitter et al., Chemistry of Materials, 2005, doi:10.1021/cm051860n)."], "notes_on_the_results": {"notes": ["Relaxed Ba₃Ho₂P₄S₁₆: space group Pbcn, 100 atoms in the primitive cell, 24.03 Å³ per atom, 3.81 g/cm³", "Neighbours: Ba1 has 8 S at 3.23 to 3.36 Å [distorted BaS₈ cube]. Ba2 has 9 S at 3.19 to 3.51 Å. Ho has 8 S at 2.72 to 2.98 Å. P1 and P2 have 4 S at 2.01 to 2.08 Å. S1 and S3 have 1 P at 2.05 to 2.06 Å, 2 Ho at 2.78 to 2.98 Å and 1 Ba at 3.28 to 3.34 Å. S2 and S6 have 1 P at 2.01 to 2.05 Å, 1 Ho at 2.72 to 2.87 Å and 1 Ba at 3.23 to 3.37 Å. S4 has 1 P at 2.07 Å and 3 Ba (1 at 3.24, 1 at 3.26 and 1 at 3.29 Å). S5 has 1 P at 2.02 Å and 2 Ba at 3.22 and 3.36 Å. S7 and S8 have 1 P at 2.03 to 2.08 Å, 1 Ho at 2.75 to 2.80 Å and 2 Ba at 3.19 to 3.51 Å. The shortest Ba–P distance is 3.81 Å.", "Formation energy: −1.218 eV per atom, from bcc Ba (space group Im-3m), hcp Ho (space group P6_3/mmc), black P (space group Cmce; measured enthalpies usually start from red P or else from white P, which lies higher) and orthorhombic S₈ (space group Fddd).", "Magnetism: no moments survive from a start with parallel spins. Ho's 4f moment is left out, since its 4f electrons are held in the core.", "Band gap (PBEsol): 2.26 eV, indirect, from Γ to a point near k = (0.01, 0.25, 0.25). At their nearest, the two edges' k-points lie 0.20 Å⁻¹ apart. The least direct gap is 2.27 eV, at a point near k = (0, 0, 0.17). Here k is in the reciprocal axes of the conventional cell."]}, "run_times": {"this_calculation": ["The learned potential PET-OMat, first guess at the structure, which DFT may not use (100 atoms): 23 s on 4 vCPUs (AMD EPYC).", "VASP, PBEsol single point, 2 runs (100 atoms): 38 min (4 k-points, spin-polarised, light settings) and 53 min (12 k-points) on 32 vCPUs (AMD EPYC).", "The learned potential PET-OMat, finite-difference Hessian to precondition DFT's relaxation (100 atoms): 23 s on 4 vCPUs (AMD EPYC).", "VASP, PBEsol relaxation (100 atoms, 4 k-points, 5 steps): 96 min on 32 vCPUs (AMD EPYC).", "VASP, PBEsol single point with band energies (100 atoms, 4 k-points, bands at 65 k-points): 3.6 h on 32 vCPUs (AMD EPYC).", "Together these used 215 vCPU-hours."]}}